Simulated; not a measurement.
{"formula": "VNi6Al", "space_group": "P4/mmm", "property": "Bader charges", "method": {"name": "r²SCAN, with Bader's analysis of the density", "program": "our DFT code", "known_error": "In our tests on over 100 crystals, our DFT code's and VASP's mean charges of an element differed by 0.01 e in the median, and by about 0.3 e at most, in perchlorates, where our DFT code's match a calculation with all the electrons."}, "notes": ["Sites are numbered by element in the order of the structure's list, and are given only where an element's atoms differ by 0.05 e or more.", "A Bader charge is not an oxidation state: in a salt it's usually smaller, and in an alloy it also counts how the atoms share the space.", "Our own script averages the atoms' charges, and gives any maximum of the density on a bond between two like atoms of a non-metal or metalloid to those atoms.", "Electrons between the atoms, as in an electride, count as an atom's unless the density has a maximum there."], "values": {"mean_charges_e": {"V": 1.17, "Ni": -0.53, "Al": 2.01}, "charges_of_unlike_sites_e": {"Ni1": -0.37, "Ni2": -0.74, "Ni3": -0.52}, "mean_basin_volumes_Å3": {"V": 8.9, "Ni": 12.1, "Al": 5.2}}, "structure": {"cell": {"a": 3.522, "c": 7.014}, "sites": [["V", "1a", 0, 0, 0], ["Ni", "1c", 0.5, 0.5, 0], ["Ni", "1d", 0.5, 0.5, 0.5], ["Ni", "4i", 0, 0.5, 0.2445], ["Al", "1b", 0, 0, 0.5]], "relaxed_in": "r²SCAN", "starting_structure": "a calculated one, made by putting other elements into a structure from the Materials Project or the Crystallography Open Database and relaxing it with the learned potential PET-OMat"}, "ground_state": {"method": "r²SCAN", "program": "our DFT code", "energy_above_hull_meV_per_atom": 0, "magnetic_order": "none"}, "run_times": {"this_property": ["Our DFT code, r²SCAN single point with Bader charges (8 atoms, 980 k-points): 28 s on 4 vCPUs (AMD EPYC)."]}}